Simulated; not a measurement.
{"formula": "C16H16N2O2", "space_group": "P-1", "property": "Bader charges", "method": {"name": "r²SCAN+rVV10, with Bader's analysis of the density", "program": "our DFT code", "known_error": "In our tests on over 100 crystals, our DFT code's and VASP's mean charges of an element differed by 0.01 e in the median, and by about 0.3 e at most, in perchlorates, where our DFT code's match a calculation with all the electrons."}, "notes": ["Sites are numbered by element in the order of the structure's list, and are given only where an element's atoms differ by 0.05 e or more.", "A Bader charge is not an oxidation state: in a salt it's usually smaller, and in an alloy it also counts how the atoms share the space.", "Our own script averages the atoms' charges, and gives any maximum of the density on a bond between two like atoms of a non-metal or metalloid to those atoms.", "The remaining notes are on the crystal's structure and ground state.", "In a crystal of molecules, the gap in r²SCAN+rVV10 was typically 35 to 45% narrower than by G₀W₀ in our tests."], "values": {"mean_charges_e": {"C": 0.22, "H": 0.1, "O": -1.24, "N": -1.35}, "charges_of_unlike_sites_e": {"C1": -0.02, "C2": -0.01, "C3": 1.55, "C4": 0.36, "C5": -0.01, "C6": -0.04, "C7": -0.04, "C8": -0.03, "H1": 0.02, "H2": 0.04, "H3": 0.02, "H4": 0.49, "H5": 0.1, "H6": 0.04, "H7": 0.05, "H8": 0.07}, "mean_basin_volumes_Å3": {"C": 9.7, "H": 5.9, "O": 16.6, "N": 13.0}}, "structure": {"cell": {"a": 5.411, "b": 6.603, "c": 9.652, "alpha": 103.08, "beta": 96.65, "gamma": 106.79}, "sites": [["C", "2i", 0.0414, 0.1858, 0.4043], ["C", "2i", 0.058, 0.3589, 0.3254], ["C", "2i", 0.0602, 0.0846, 0.96], ["C", "2i", 0.0893, 0.6843, 0.1772], ["C", "2i", 0.154, 0.4695, 0.8289], ["C", "2i", 0.1661, 0.6289, 0.7551], ["C", "2i", 0.2987, 0.5148, 0.3303], ["C", "2i", 0.3153, 0.6758, 0.2581], ["H", "2i", 0.1076, 0.9697, 0.6571], ["H", "2i", 0.012, 0.7654, 0.4901], ["H", "2i", 0.229, 0.1556, 0.4233], ["H", "2i", 0.3059, 0.907, 0.08], ["H", "2i", 0.3303, 0.4692, 0.8938], ["H", "2i", 0.3559, 0.7503, 0.764], ["H", "2i", 0.478, 0.5084, 0.3891], ["H", "2i", 0.5045, 0.7918, 0.2599], ["O", "2i", 0.2955, 0.1395, 0.9541], ["N", "2i", 0.1229, 0.8441, 0.1005]], "relaxed_in": "r²SCAN+rVV10", "starting_structure": "a measured one from the Crystallography Open Database"}, "ground_state": {"method": "r²SCAN+rVV10", "program": "our DFT code", "energy_above_hull_meV_per_atom": 144, "magnetic_order": "none"}, "notes_on_the_results": {"notes": ["The remaining notes are on the crystal's structure and ground state.", "Its volume ends 8% smaller than in the measured structure from which it began. The calculation leaves out thermal and zero-point expansion."]}, "run_times": {"this_property": ["Our DFT code, r²SCAN+rVV10 single point with Bader charges (36 atoms, 140 k-points): 12 s on 16 vCPUs (AMD EPYC)."]}}